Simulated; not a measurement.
{"formula": "BaMn2P2", "space_group": "I4/mmm", "property": "sound speeds, the Debye temperature, and rough estimates of the thermal conductivity", "method": {"name": "Christoffel's equation for sound, starting from the crystal as relaxed in AM05", "program": "VASP 6.6.1", "run_in": "AM05", "by_quantity": ["Debye temperature, longitudinal speed of sound, transverse speed of sound: AM05, from the elastic constants"], "in_general": "The elastic constants, from strained cells in the ground state's own method, give the speeds and the Debye temperature. Cahill's model gives the conductivity of a glass, and Slack's formula a rough one for the crystal, with no scattering calculated and the anharmonicity guessed from Poisson's ratio. In our test on 51 measured crystals, with r²SCAN's elastic constants, Slack's was typically off by a factor of 2.6, either way. The ground state's own program gives the stresses. Our own scripts fit the elastic constants to them, and apply the published formulas."}, "values": {"longitudinal_sound_speed_of_a_polycrystal_in_km/s": 5.28, "shear_sound_speed_of_a_polycrystal_in_km/s": 2.99, "Debye_mean_of_the_sound_speeds_in_km/s": 3.29, "highest_sound_speed_in_any_direction_in_km/s": 5.82, "lowest_sound_speed_in_any_direction_in_km/s": 2.42, "acoustic_impedance_of_a_polycrystal_in_MRayl": 30.6, "Debye_temperature_from_the_elastic_constants_in_K": 376, "least_lattice_thermal_conductivity_at_300_K_by_Cahill's_model_in_W/(m_K)": 0.83, "lattice_thermal_conductivity_at_300_K_by_Slack's_formula_in_W/(m_K)": null}, "structure": {"cell": {"a": 3.753, "c": 12.581}, "sites": [["Ba", "2a", 0, 0, 0], ["Mn", "4d", 0, 0.5, 0.25], ["P", "4e", 0, 0, 0.3473]], "relaxed_in": "AM05", "starting_structure": "a measured one from the Crystallography Open Database"}, "notes_on_the_results": {"notes": ["Sound, from the elastic constants by VASP's AM05: in a polycrystal 5.28 km/s lengthwise and 2.99 in shear, from a bulk modulus of 92.1 GPa, a shear modulus of 51.9 GPa and a density of 5.79 g/cm³. Its acoustic impedance is 30.6 MRayl.", "The three waves' speeds in km/s are 5.19, 3.80 and 3.15 along a; 4.51, 3.15 and 3.15 along c. Over all directions they range from 2.42 to 5.82.", "Debye temperature: 376 K, from a mean speed of 3.29 km/s, which is over the single crystal's directions and weights the slowest waves most.", "Cahill's model gives 0.83 W/(m K) at 300 K for the conductivity that its lattice would have as a glass, which is roughly the least that it could have.", "In AM05 it is a metal, whose electrons carry and scatter heat, so Slack's estimate is left out."]}, "run_times": {"this_calculation": ["The learned potential PET-OMat, finite-difference Hessian to precondition DFT's relaxation, 5 runs (5 atoms): 9 to 10 s each on 4 vCPUs (AMD EPYC), summing to 49 s.", "VASP, AM05 relaxation in a fixed cell for the elastic constants, 5 runs (5 atoms, 18×18×18 k-mesh, spin-polarised): from 11 min (2 steps) to 1.9 h (4 steps) on 16 vCPUs, summing to 4.7 h.", "Together these used 76 vCPU-hours."]}}